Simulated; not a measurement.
{"property": "charge levels of a point defect", "host": "orthorhombic Si₂N₂O", "formula": "Si2N2O", "space_group": "Cmc2_1", "defect": "N on a site of O", "symbol": "N_O", "method": "The defects' values and the gaps are calculated by DFT, and not measured. The main ones are the hybrid HSE06's, with PBE0's and r²SCAN's beside them where those were obtained. The program is the DFT code, a plane-wave PAW code, at 420 eV, with one mean-value k-point in each supercell. In every functional the cell is held at r²SCAN's lattice, and the host's sites and the distances between them are r²SCAN's. At each charge r²SCAN relaxed many starts in the small cell (sites, bonds made or broken, spins and random moves), and the best of those in the main cell. HSE06 then relaxed the best few at the charges that might be stable, with further starts where a carrier might settle on one atom. PBE0, whose gap is wider, relaxed HSE06's lowest states again. Charged cells have Kumagai and Oba's correction (Phys. Rev. B 89, 195205), by our own code, with the static permittivity. Band edges are the perfect crystal's in the same functional, a hybrid's from a coarse mesh plus r²SCAN's change to a fine one, and they aren't shifted to the measured gap. As a check of the size, r²SCAN's lowest structures were relaxed again in the large cell. There is no spin–orbit coupling, dispersion term or vibrational energy. Each run's spin is collinear and fixed. Open shells with no net spin were tried only on dangling bonds in a covalent crystal, or where some moments had turned over by themselves. Holes on separate anions were mostly tried only with parallel spins, so their net spin is undecided.", "known_error": "Against 60 measured levels of pairs, most of them in Si and none a deep one in an oxide, this method's HSE06 missed by 0.09 eV on average and by at most 0.42, so close levels or spins may be in the wrong order, and 14 of the 60 came out metastable or at or beyond a band's edge. Against 18 measured binding energies HSE06 missed by 0.21 eV on average and by at most 0.74, nearly always binding too strongly. Other functionals' values weren't checked against measurements. Levels in wide-gap oxides and nitrides are probably less sure, since they move with the share of exact exchange. The large cell moved about 95% of r²SCAN's levels and bindings by 0.09 eV or less, though it tends to move a layered host's further. Searching 61 defects again, with three times the random moves, found a lower state in HSE06 for 5 of them, by 0.2 to 0.5 eV, and at 7 of 183 stable charges.", "definitions": "Each charge has the lowest sites, shape and spin that were found for it, so a level may join states on unlike sites. Levels are thermodynamic. Stable charges, structures and unlabelled values are HSE06's. A level at or just beyond an edge is of a localised state, and may lie inside the real gap, above all where HSE06's is too narrow. Another functional's values are for the same charges, from its own valence band, and may lie outside its own gap. They're left out where no such state was obtained in it, or its lowest isn't counted. A state isn't counted if a carrier has over 30% of its weight spread on the far half of the atoms, so shallow, hydrogen-like levels are missing, and such a donor or acceptor shows as charged across the gap. Nor is one in which the host breaks down at an extreme charge, by joining its anions with more holes than the parts bring or by further atoms leaving their sites, though most that have a milder charge's shape do count, as do most pairs with v_O at +2. Such states weren't searched in full. A state's energy is its cell's less the perfect cell's, with its electrons exchanged at the valence band's top and no reservoir for its atoms. Its nearest atoms are in Å from its middle. An atom's moment is the spin in its share of the cell, which can be a neighbour's dangling bond's. A small v is a vacancy.", "notes_with_values_in_HSE06_unless_they_name_another_method": [], "band_gap_eV": {"HSE06": 6.61, "PBE0": 7.36, "r2SCAN": 5.61}, "stable_charges_in_HSE06": [1, 0, -1], "charge_transition_levels": [{"transition": "(+1/0)", "above_valence_band_eV": {"HSE06": 0.29, "PBE0": 0.67, "r2SCAN": -0.16, "r2SCAN_in_the_large_cell": -0.16}, "below_conduction_band_in_HSE06_eV": 6.32}, {"transition": "(0/-1)", "above_valence_band_eV": {"HSE06": 2.12, "PBE0": 2.51, "r2SCAN": 1.49, "r2SCAN_in_the_large_cell": 1.5}, "below_conduction_band_in_HSE06_eV": 4.48}], "states": [{"method": "HSE06", "charge": 1, "stable_for_fermi_levels_eV": [0.0, 0.29], "net_spin_μB": 2, "structure": "One N lies on a 2-fold site of O, with 2 Si at 1.77 Å. Its largest moments, in μB, are 1.53 on N.", "energy_eV": {"HSE06": 185.822}, "of_which_Kumagai_Oba_correction_eV": 0.268, "nearest_atoms": ["N 0.00 0.00 0.00", "Si 1.75 0.24 -0.16", "Si -1.75 0.25 -0.16"]}, {"method": "HSE06", "charge": 0, "stable_for_fermi_levels_eV": [0.29, 2.12], "net_spin_μB": 1, "structure": "One N lies on a 2-fold site of O, with 2 Si at 1.70 Å. Its largest moments, in μB, are 0.82 on N.", "energy_eV": {"HSE06": 186.112}, "of_which_Kumagai_Oba_correction_eV": 0, "nearest_atoms": ["N 0.00 0.00 0.00", "Si 1.62 -0.22 -0.43", "Si -1.62 -0.22 -0.43"], "next_state_found": {"method": "HSE06", "higher_by_eV": {"HSE06": 0.06}, "net_spin_μB": 1, "structure": "One N lies on a 2-fold site of O, with 2 Si at 1.70 Å. Its largest moments, in μB, are 0.81 on N."}}, {"method": "HSE06", "charge": -1, "stable_for_fermi_levels_eV": [2.12, 6.61], "net_spin_μB": 0, "structure": "One N lies on a 2-fold site of O, with 2 Si at 1.61 Å.", "energy_eV": {"HSE06": 188.236}, "of_which_Kumagai_Oba_correction_eV": 0.273, "nearest_atoms": ["N 0.00 0.00 0.00", "Si -1.52 0.42 -0.34", "Si 1.52 0.42 -0.34"]}, {"method": "HSE06", "charge": -2, "stable_for_fermi_levels_eV": null, "net_spin_μB": 1, "structure": "One N lies on a 2-fold site of O, with 2 Si at 1.61 to 1.62 Å. Its largest moments, in μB, are 0.26 on Si and 0.23 on Si.", "energy_eV": {"HSE06": 195.616}, "of_which_Kumagai_Oba_correction_eV": 0.991}, {"method": "HSE06", "charge": -3, "stable_for_fermi_levels_eV": null, "net_spin_μB": 0, "structure": "One N lies on a 2-fold site of O, with 2 Si at 1.61 to 1.62 Å. Of the host's other atoms, these have drawn together: Si–Si from 2.94 to 2.29 Å.", "energy_eV": {"HSE06": 202.331}, "of_which_Kumagai_Oba_correction_eV": 2.247}], "search": {"charges_tried": [-3, -2, -1, 0, 1, 2], "r2SCAN_relaxations_in_the_small_cell": 334, "r2SCAN_relaxations_in_the_main_cell": 31, "HSE06_relaxations": 17}, "host_crystal": {"lattice": "relaxed in r²SCAN", "primitive_cell_Å": ["0.0000 0.0000 4.8561", "4.4422 2.7507 0.0000", "-4.4422 2.7507 0.0000"], "atoms_Å": ["Si -2.8714 3.5795 4.8557", "Si 2.8714 1.9219 2.4276", "Si 2.8714 3.5795 4.8557", "Si -2.8714 1.9219 2.4276", "O 0.0000 1.1598 0.2482", "O 0.0000 4.3416 2.6763", "N -2.5025 3.4336 3.1812", "N 2.5025 2.0679 0.7531", "N 2.5025 3.4336 3.1812", "N -2.5025 2.0679 0.7531"], "static_permittivity_in_r2SCAN_xx_yy_zz": [5.3, 6.1, 6.4], "supercells": {"small": {"atoms": 80, "nearest_image_Å": 10.4}, "main": {"atoms": 160, "nearest_image_Å": 13.5, "matrix": [[-2, 2, 1], [-2, -2, -1], [0, -2, 1]], "k_point": [0.23, 0.27, -0.25]}, "large": {"atoms": 320, "nearest_image_Å": 17.2}}}, "run_times": ["search of many r²SCAN relaxations, four at a time, in the small cell, 6 runs (80 atoms): 472 to 1,344 s each on 16 vCPUs (AMD EPYC).", "r²SCAN relaxation, in the main cell, 32 runs: 28 to 235 s each on 8 vCPUs (AMD EPYC).", "HSE06 band edges, in the primitive cell (10 atoms): 25 s on 32 vCPUs (AMD EPYC).", "r²SCAN band edges, in the primitive cell, 2 runs (10 atoms): 5 to 22 s each on 32 vCPUs (AMD EPYC).", "HSE06 relaxation, in the main cell, 18 runs: 5 to 18 s each on one H100.", "r²SCAN relaxation, in the large cell, 5 runs: 4 to 8 s each on one H100.", "PBE0 relaxation, in the main cell, 5 runs: 5 to 9 s each on one H100.", "PBE0 band edges, in the primitive cell (10 atoms): 18 s on 32 vCPUs (AMD EPYC)."]}